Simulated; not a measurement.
{"formula": "AgMnS2", "space_group": "C2/m", "property": "orbital make-up of the electronic states", "method": {"name": "r²SCAN, with Löwdin's projections of the states", "program": "our DFT code", "known_error": "In our tests on 61 crystals, our DFT code and VASP agreed within 0.05 eV on a centre and 1 point on a share nine times in ten, but another choice of orbitals often changes a share by 10 to 60% of itself, and typically moves a centre by 0.1 eV, or by 0.3 for an early metal's d and 0.7 for a metal's p."}, "notes": ["Our DFT code projects the states on free atoms' orbitals, made orthogonal by Löwdin's method, and our own script averages over energy, so counts and shares are approximate.", "A shell's centre is the mean energy of the middle 80% of its filled states, over all its element's atoms, and its marks are the means around their 10% and 90% points. Its count includes its share of the bonds, so a formally empty shell has one too.", "Energies are from the Fermi level, and states are counted down to −12 eV, or −17 for S 3p. A shell may have gaps between its marks, so its centre is a mean and needn't be a level. Weight in a distant band can pull a mark far out, and the centre too.", "Densities of states are of both spins, and are converged to about 5%, except beside narrow peaks and in dips. Those at the Fermi level are averaged over about 0.1 eV, so beside a steep edge they take in its tail.", "The rest of the states lies in shells that aren't named, such as most elements' outer s, or in no orbital, as between the atoms. Most metals' empty p shells aren't projected on, so their neighbours' counts and shares take in part of that weight.", "The remaining notes are on the crystal's structure and ground state.", "Without a U, r²SCAN can turn an insulating sulfide or selenide with moments into a metal, as r²SCAN did GaV₄S₈ in our tests, though most such metals had no gap in HSE06 either.", "r²SCAN can give a metal moments that are too large, or that the real one lacks, and can choose the wrong order."], "caution": "The crystal's structure or ground state is in some doubt; see the notes after the results.", "values": {"filled_shells": {"Ag 4d": {"electrons_per_atom": 9.8, "centre_eV": -4.23, "lower_mark_eV": -5.5, "upper_mark_eV": -2.9}, "Mn 3d": {"electrons_per_atom": 5.2, "centre_eV": -3.57, "lower_mark_eV": -5.2, "upper_mark_eV": -1.6}, "S 3p": {"electrons_per_atom": 4.8, "centre_eV": -3.69, "lower_mark_eV": -6.1, "upper_mark_eV": -1.4}}, "states_at_the_fermi_level_per_eV_per_atom": 0.22, "mean_states_per_eV_per_atom_in_ranges_from_the_fermi_level": {"−1.5 to 0 eV": 0.24, "−0.3 to 0 eV": 0.22, "0 to 0.3 eV": 0.27, "0 to 1.5 eV": 0.29}, "shares_at_the_fermi_level_percent": {"S 3p": 53, "Mn 3d": 37, "Ag 4d": 3, "the rest": 8}, "states_at_the_fermi_level_per_eV_per_atom_of_its_element": {"Ag 4d": 0.022, "Mn 3d": 0.32, "S 3p": 0.23}}, "structure": {"cell": {"a": 5.976, "b": 3.658, "c": 7.672, "beta": 110.24}, "sites": [["Ag", "2a", 0, 0, 0], ["Mn", "2c", 0, 0, 0.5], ["S", "4i", 0.2463, 0, 0.3174]], "relaxed_in": "r²SCAN", "starting_structure": "a calculated one from the Alexandria database"}, "ground_state": {"method": "r²SCAN", "program": "our DFT code", "energy_above_hull_meV_per_atom": 28, "magnetic_order": "antiferromagnetic"}, "notes_on_the_results": {"notes": ["Within 1.5 eV of the Fermi level the density of states, per eV and atom and averaged over about 0.1 eV, is highest (0.69) at the upper end of that range. Within 1.5 eV of the Fermi level it is lowest (0.045) at +0.90 eV.", "The remaining notes are on the crystal's structure and ground state.", "The crystal's relaxation began in space group R-3m with 4 atoms in the primitive cell, and didn't keep that symmetry.", "The pattern of the opposed spins is in doubt, since the order that was lowest in rougher runs seems to lack a change of structure by which the ground state gained.", "Against the structure on which the magnetic orders were first compared, the lowest one's relaxation strains the crystal by up to 11.9% and shifts atoms by up to 0.22 Å."]}, "run_times": {"this_property": ["Our DFT code, r²SCAN single point with density of states (8 atoms, 350 k-points, 1,944-point k-mesh for the density of states, spin-polarised): 65 s on 16 vCPUs (AMD EPYC)."]}}